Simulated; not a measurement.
{"material": "amorphous SiO₂/largely crystalline HfO₂ with an oxide layer of 75% V and 25% Sr", "family": "dipole layers between amorphous silica and largely crystalline hafnia", "design": {"dopant": "V", "codopant": "Sr", "share": 25}, "added_cations_1e14_per_cm2": {"Sr": 1.81, "V": 5.44}, "method": "Learned potentials made this structure. NEP89 quenched the two films, and PET-MAD relaxed them, and then, with every mass set to 25 u, melted the middle of the stack at 5000 K, held it at 3200 K for 4.5 ps, cooled it to 1400 K in 9 ps and then to 100 K, and relaxed it. r²SCAN at 500 eV (PAW, Γ point, dipole correction) then relaxed it for up to 12 steps, towards 0.12 eV/Å. Atoms tagged 0 stayed where the potentials put them, and those tagged 2 moved as one body. The undoped stacks' and crystalline oxides' values were calculated beforehand in the DFT code, with the same PAW files. A threshold shift is the vacuum step of a blank, which is the same stack with a layer of HfO₂, less this stack's.", "check_against_measurements": "This method missed its check: for six elements, differences between mean shifts were 0.32 V off, where 0.25 was allowed and predicting no change gives 0.44. That supports a large change's direction, and not its size. The other quantities are unchecked. Measured with Sr alone, in other stacks: the most negative of five caps of unknown dose (Kirsch et al., Applied Physics Letters, 2008), whose shifts were 0.25 to 0.6 V in size (Sivasubramani et al., VLSI Symposium 2007). No measured shift was compared for V.", "limits": "There is no silicon channel, gate metal or fixed charge, and the layer was put at the interface by hand. The potentials have no explicit long-range electrostatics. PET-MAD's energies favour large dipoles more than r²SCAN's do, so it probably exaggerates differences between layers. The slab's free faces can set its gap. The melt's height is fixed by an assumed volume for each oxide, which the added thickness mostly repeats.", "note": "This is one small glass. Its step scatters from glass to glass by 0.6 to 1.2 V, depending on the layer, so only the mean of many is a prediction. A state's shares are as the DFT code divides it among the atoms, and another division would give other shares.", "zero_of_the_shifts": "The blank only adds HfO₂ to HfO₂, which should shift nothing, yet its vacuum step lies 0.26 ± 0.05 V from that of the stack with no layer, for an unknown cause. So the zero of these shifts is unsure by about that much, and those from the blank were mostly more negative than the measured ones.", "threshold_shift_of_all_cells_V": {"mean": -0.378, "standard_error": 0.071, "cells": 126, "mean_from_the_stack_with_no_layer": -0.111}, "r2SCAN": {"vacuum_step_hafnia_less_silica_eV": -1.676, "slab_gap_eV": 1.782, "highest_filled_state_shares": {"Si": 0.05, "O": 0.93, "Hf": 0.0, "V": 0.0, "Sr": 0.02}, "lowest_empty_state_shares": {"Si": 0.01, "O": 0.24, "Hf": 0.03, "V": 0.72, "Sr": 0.0}, "threshold_shift_V": 0.136, "largest_force_left_eV_per_angstrom": 0.067, "dopants": {"Sr": {"effective_coordination_number": 4.69, "oxygen_bond_angstrom": 2.502, "share_of_its_oxygens_on_Si": 0.45, "share_of_its_oxygens_on_Hf": 0.27}, "V": {"effective_coordination_number": 3.84, "oxygen_bond_angstrom": 1.728, "share_of_its_oxygens_on_Si": 0.18, "share_of_its_oxygens_on_Hf": 0.45}}, "Si_O_Si_bridges": 45, "oxygens_on_one_Si": 6, "O_O_bonds": 0}, "structure_from_the_learned_potentials": {"cell_angstrom": [10.5, 10.5, 30.0], "elements": "Si O Si O O O O Si Si Si O Si Si O O O O O Si O O O Si Si O O Si O O Si Si O Si O O O O O Si O O Si O O O O O Si Si O O O O Si Si O O O O O O Si Si O O O O Si O Si O O O Hf Hf O Hf Hf O Hf Hf O O O O O O O O O Hf Hf Hf O O O O O O O Hf Hf Hf Hf O O O O Hf O O O Hf O O Hf O O O O O Hf O O O O O Hf O O O O Hf O Hf Hf Hf Hf O O O O O Hf O O V O O V O V O O O O O O O O Sr V Sr V O O V O O", "tags": "1111100100001101100111010101011000010011100001010010110000011100101110112221112112112111112221111212111212121111121222121121221211121111121112211111111111111111111111111", "positions_angstrom": [[7.141, 6.568, 9.869], [1.184, 10.361, 16.487], [1.318, 4.024, 10.415], [3.714, 9.817, 16.335], [7.245, 0.254, 9.808], [4.228, 0.771, 5.978], [3.615, 0.023, 8.332], [10.042, 6.372, 10.067], [8.544, 1.323, 6.094], [1.654, 8.799, 6.598], [7.317, 7.693, 6.075], [6.32, 3.353, 6.13], [6.801, 5.944, 12.62], [7.103, 3.138, 10.251], [10.498, 6.438, 8.519], [6.187, 6.084, 11.095], [0.501, 5.35, 10.846], [3.289, 8.769, 6.429], [4.272, 9.977, 6.948], [6.935, 8.173, 10.01], [0.876, 0.515, 12.3], [8.181, 6.842, 12.666], [1.027, 1.058, 5.809], [5.811, 3.005, 9.206], [3.034, 5.487, 7.995], [3.474, 0.909, 12.016], [7.544, 6.204, 6.718], [8.538, 5.825, 10.22], [8.376, 9.32, 7.958], [4.922, 1.076, 11.351], [7.17, 2.958, 11.888], [3.107, 3.1, 7.104], [0.102, 6.146, 6.939], [7.594, 2.522, 5.545], [7.888, 10.376, 5.678], [0.592, 2.765, 11.143], [9.104, 5.886, 6.411], [1.35, 9.315, 8.14], [2.336, 0.334, 13.012], [9.761, 0.5, 9.979], [9.951, 7.803, 10.86], [2.081, 4.222, 7.639], [1.308, 1.248, 7.415], [0.946, 4.78, 6.632], [2.177, 1.953, 5.031], [9.323, 2.498, 16.413], [8.712, 1.345, 7.738], [6.912, 9.544, 10.826], [7.343, 9.203, 6.678], [6.665, 4.953, 6.137], [5.954, 1.928, 12.266], [1.139, 9.95, 5.551], [5.434, 9.975, 11.365], [3.762, 5.384, 9.481], [8.544, 0.18, 8.862], [5.803, 9.532, 7.07], [6.145, 2.661, 7.608], [0.892, 7.412, 6.29], [7.179, 6.339, 8.296], [7.007, 4.34, 12.726], [1.182, 3.652, 8.853], [0.494, 1.162, 10.851], [2.012, 0.276, 8.526], [4.918, 3.121, 5.293], [2.891, 4.421, 10.569], [10.025, 1.533, 5.449], [1.809, 0.812, 9.982], [9.061, 8.126, 12.206], [5.086, 4.443, 9.218], [3.613, 2.255, 5.804], [3.927, 6.848, 9.994], [8.029, 9.379, 11.986], [1.987, 9.569, 23.12], [8.993, 7.898, 24.25], [0.254, 5.461, 22.642], [0.296, 6.286, 20.733], [9.006, 2.585, 22.063], [8.765, 2.588, 18.313], [9.002, 4.472, 23.148], [3.601, 5.722, 18.524], [5.467, 7.812, 20.457], [7.243, 6.653, 24.378], [0.034, 5.25, 16.806], [7.122, 0.936, 21.81], [5.491, 1.506, 23.824], [8.974, 9.731, 19.449], [7.213, 8.765, 20.916], [1.698, 7.17, 18.664], [1.983, 1.464, 20.277], [5.468, 9.67, 19.357], [3.734, 0.17, 23.657], [7.235, 0.17, 23.669], [5.49, 7.906, 24.244], [3.692, 8.877, 20.858], [3.749, 3.566, 21.586], [2.73, 0.986, 14.435], [2.012, 9.666, 19.051], [3.745, 9.092, 24.96], [10.396, 1.534, 14.514], [8.993, 1.502, 23.84], [0.256, 0.315, 19.918], [3.694, 0.304, 19.874], [2.267, 8.603, 17.184], [3.754, 5.465, 22.64], [3.731, 6.292, 20.542], [1.992, 1.506, 23.822], [5.721, 6.684, 18.729], [1.982, 6.999, 22.444], [7.49, 5.577, 18.731], [3.88, 0.999, 21.838], [8.862, 1.682, 20.124], [6.571, 9.543, 15.919], [2.009, 2.567, 22.01], [5.504, 4.478, 23.137], [6.99, 3.631, 18.336], [0.232, 0.168, 23.667], [5.484, 6.998, 22.438], [3.743, 6.651, 24.381], [4.526, 4.213, 17.728], [0.239, 9.088, 24.969], [1.84, 2.295, 16.389], [7.197, 0.12, 19.921], [7.233, 9.091, 24.969], [2.026, 4.564, 18.89], [2.002, 4.476, 23.139], [0.244, 6.647, 24.387], [7.244, 3.519, 21.621], [7.258, 5.462, 22.64], [0.256, 3.543, 21.608], [5.421, 1.782, 19.917], [9.251, 4.331, 19.143], [5.492, 9.571, 23.108], [5.317, 2.462, 17.945], [0.311, 8.928, 20.913], [0.351, 5.512, 18.787], [9.04, 7.898, 20.536], [5.488, 2.553, 22.016], [1.989, 7.901, 24.249], [9.119, 4.119, 14.483], [7.294, 6.155, 20.702], [0.102, 1.007, 21.857], [8.996, 6.995, 22.442], [8.987, 9.565, 23.123], [1.968, 7.879, 20.572], [8.548, 2.324, 12.531], [5.739, 6.56, 13.638], [9.226, 5.439, 15.723], [7.728, 5.755, 16.642], [7.57, 1.487, 14.845], [7.592, 0.287, 16.206], [9.568, 6.753, 14.912], [3.374, 0.992, 16.13], [2.438, 9.2, 13.24], [3.628, 1.254, 18.035], [0.048, 1.421, 18.215], [4.854, 1.783, 15.978], [9.056, 6.919, 18.802], [1.366, 7.894, 15.569], [4.892, 1.833, 9.909], [1.747, 6.7, 13.172], [5.83, 7.284, 15.97], [0.452, 1.383, 16.423], [4.033, 7.554, 12.107], [1.182, 8.023, 13.882], [10.138, 8.631, 13.301], [9.08, 10.196, 16.332], [8.975, 2.39, 14.293], [7.189, 1.078, 17.892], [3.652, 7.144, 17.074]]}, "structure_after_r2SCAN": {"cell_angstrom": [10.5, 10.5, 30.0], "elements": "Si O Si O O O O Si Si Si O Si Si O O O O O Si O O O Si Si O O Si O O Si Si O Si O O O O O Si O O Si O O O O O Si Si O O O O Si Si O O O O O O Si Si O O O O Si O Si O O O Hf Hf O Hf Hf O Hf Hf O O O O O O O O O Hf Hf Hf O O O O O O O Hf Hf Hf Hf O O O O Hf O O O Hf O O Hf O O O O O Hf O O O O O Hf O O O O Hf O Hf Hf Hf Hf O O O O O Hf O O V O O V O V O O O O O O O O Sr V Sr V O O V O O", "tags": "1111100100001101100111010101011000010011100001010010110000011100101110112221112112112111112221111212111212121111121222121121221211121111121112211111111111111111111111111", "positions_angstrom": [[7.142, 6.565, 9.866], [1.009, 10.374, 16.528], [1.322, 4.027, 10.416], [3.521, 9.785, 16.391], [7.254, 0.25, 9.821], [4.228, 0.771, 5.978], [3.615, 0.023, 8.332], [10.034, 6.36, 10.062], [8.544, 1.323, 6.094], [1.654, 8.799, 6.598], [7.317, 7.693, 6.075], [6.32, 3.353, 6.13], [6.728, 5.958, 12.606], [7.078, 3.131, 10.277], [10.498, 6.438, 8.519], [6.16, 6.081, 11.066], [0.495, 5.347, 10.85], [3.289, 8.769, 6.429], [4.272, 9.977, 6.948], [6.942, 8.172, 10.024], [0.841, 0.528, 12.323], [8.154, 6.772, 12.611], [1.027, 1.058, 5.809], [5.798, 2.996, 9.211], [3.034, 5.487, 7.995], [3.463, 0.926, 12.079], [7.544, 6.204, 6.718], [8.533, 5.802, 10.204], [8.376, 9.32, 7.958], [4.898, 1.074, 11.369], [7.103, 2.983, 11.918], [3.107, 3.1, 7.104], [0.102, 6.146, 6.939], [7.594, 2.522, 5.545], [7.888, 10.376, 5.678], [0.601, 2.762, 11.141], [9.104, 5.886, 6.411], [1.35, 9.315, 8.14], [2.293, 0.382, 13.054], [9.757, 0.503, 9.984], [9.938, 7.787, 10.866], [2.081, 4.222, 7.639], [1.308, 1.248, 7.415], [0.946, 4.78, 6.632], [2.177, 1.953, 5.031], [9.145, 2.568, 16.507], [8.712, 1.345, 7.738], [6.918, 9.543, 10.842], [7.343, 9.203, 6.678], [6.665, 4.953, 6.137], [5.923, 1.919, 12.289], [1.139, 9.95, 5.551], [5.433, 9.98, 11.371], [3.764, 5.387, 9.476], [8.544, 0.18, 8.862], [5.803, 9.532, 7.07], [6.145, 2.661, 7.608], [0.892, 7.412, 6.29], [7.179, 6.339, 8.296], [6.85, 4.351, 12.746], [1.188, 3.653, 8.856], [0.49, 1.161, 10.854], [2.012, 0.276, 8.526], [4.918, 3.121, 5.293], [2.89, 4.436, 10.57], [10.025, 1.533, 5.449], [1.808, 0.782, 9.998], [9.032, 8.065, 12.21], [5.076, 4.432, 9.212], [3.613, 2.255, 5.804], [3.929, 6.86, 9.962], [8.028, 9.348, 12.013], [1.69, 9.491, 23.217], [8.696, 7.82, 24.347], [-0.043, 5.383, 22.738], [0.01, 6.228, 20.784], [8.713, 2.505, 22.166], [8.525, 2.526, 18.398], [8.706, 4.394, 23.244], [3.326, 5.698, 18.564], [5.169, 7.757, 20.564], [6.947, 6.575, 24.475], [-0.358, 5.62, 16.8], [6.848, 0.862, 21.905], [5.194, 1.428, 23.921], [8.689, 9.671, 19.547], [6.922, 8.708, 21.017], [1.434, 7.175, 18.715], [1.694, 1.418, 20.366], [5.181, 9.605, 19.452], [3.437, 0.092, 23.754], [6.938, 0.092, 23.765], [5.194, 7.828, 24.34], [3.396, 8.822, 20.969], [3.453, 3.498, 21.686], [2.572, 1.02, 14.507], [1.747, 9.631, 19.127], [3.449, 9.014, 25.057], [10.249, 1.63, 14.602], [8.697, 1.424, 23.937], [-0.016, 0.256, 20.004], [3.404, 0.247, 19.978], [2.045, 8.586, 17.235], [3.457, 5.387, 22.737], [3.412, 6.228, 20.613], [1.696, 1.428, 23.919], [5.429, 6.636, 18.859], [1.685, 6.921, 22.54], [7.152, 5.459, 18.902], [3.568, 0.935, 21.944], [8.604, 1.62, 20.215], [6.363, 9.574, 15.864], [1.709, 2.488, 22.119], [5.207, 4.4, 23.234], [6.716, 3.489, 18.66], [-0.064, 0.09, 23.764], [5.187, 6.92, 22.534], [3.446, 6.573, 24.478], [4.312, 4.163, 17.896], [-0.058, 9.01, 25.065], [1.637, 2.312, 16.495], [6.914, 0.055, 20.015], [6.936, 9.013, 25.066], [1.703, 4.57, 18.799], [1.706, 4.398, 23.236], [-0.053, 6.569, 24.484], [6.949, 3.442, 21.733], [6.962, 5.384, 22.737], [-0.042, 3.477, 21.713], [5.128, 1.682, 20.036], [9.023, 4.287, 19.137], [5.196, 9.493, 23.205], [5.072, 2.397, 18.076], [0.036, 8.875, 20.999], [0.048, 5.551, 18.782], [8.75, 7.844, 20.636], [5.192, 2.48, 22.124], [1.693, 7.823, 24.346], [8.878, 4.253, 14.584], [6.985, 6.079, 20.834], [-0.173, 0.939, 21.957], [8.699, 6.917, 22.539], [8.69, 9.487, 23.22], [1.685, 7.807, 20.66], [8.483, 2.42, 12.62], [5.676, 6.632, 13.598], [8.734, 5.564, 15.835], [7.286, 5.449, 16.827], [7.418, 1.566, 14.896], [7.364, 0.316, 16.219], [8.501, 6.998, 15.169], [3.163, 0.957, 16.23], [2.431, 9.246, 13.278], [3.365, 1.204, 18.127], [-0.208, 1.349, 18.283], [4.645, 1.758, 16.1], [8.67, 6.872, 18.913], [1.194, 7.862, 15.579], [4.872, 1.827, 9.923], [1.829, 6.71, 13.228], [5.721, 7.262, 15.973], [0.255, 1.403, 16.495], [4.024, 7.632, 12.051], [1.219, 8.038, 13.891], [10.106, 8.444, 13.364], [8.855, 10.239, 16.371], [8.824, 2.499, 14.399], [6.934, 1.034, 17.932], [3.437, 7.134, 17.13]]}, "run_times": ["melt and quench of 2 cells with the learned potential PET-MAD, 64 runs (169 atoms): 2,301 to 7,429 s each on 4 vCPUs (AMD EPYC, Intel Xeon).", "r²SCAN relaxation, 128 runs (169 atoms): 111 to 795 s each on 16 vCPUs (AMD EPYC, Intel Xeon).", "HSE06 single point, 4 runs (169 atoms): 723 to 1,147 s each on 16 vCPUs (AMD EPYC, Intel Xeon)."]}